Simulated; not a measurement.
{"formula": "BaSrPbO4", "space_group": "Cmcm", "property": "orbital make-up of the electronic states", "method": {"name": "r²SCAN, with Löwdin's projections of the states", "program": "our DFT code", "known_error": "In our tests on 61 crystals, our DFT code and VASP agreed within 0.05 eV on a centre and 1 point on a share nine times in ten, but another choice of orbitals often changes a share by 10 to 60% of itself, and typically moves a centre by 0.1 eV, or by 0.3 for an early metal's d and 0.7 for a metal's p."}, "notes": ["Our DFT code projects the states on free atoms' orbitals, made orthogonal by Löwdin's method, and our own script averages over energy, so counts and shares are approximate.", "A shell's centre is the mean energy of the middle 80% of its filled states, over all its element's atoms, and its marks are the means around their 10% and 90% points. Its count includes its share of the bonds, so a formally empty shell has one too.", "What a shell has below the lowest energy that is counted, as in the 2s bands of N, O and F, is left out, so its count can be short.", "Energies are from the valence-band top, and states are counted down to −12 eV, or −17 for Ba 5p and Pb 6s. A shell may have gaps between its marks, so its centre is a mean and needn't be a level. Weight in a distant band can pull a mark far out, and the centre too.", "The shares of the highest filled and the lowest empty state are means over any states that are degenerate with them. Those within 0.3 eV can differ, since a flatter band nearby can outweigh that state.", "The rest of the states lies in shells that aren't named, such as most elements' outer s, or in no orbital, as between the atoms. Most metals' empty p shells aren't projected on, so their neighbours' counts and shares take in part of that weight.", "The empty d shells of Ba and Sr are projected on for the shares, and not for the counts.", "The d shells of Ba and Sr are wide enough to take in part of the neighbours' states, so their weight in the filled states can be too high.", "These states are calculated without spin–orbit coupling, which would split Ba 5p and Pb 6p.", "The remaining notes are on the crystal's structure and ground state.", "The gap in r²SCAN is typically 20 to 30% too narrow, by our tests."], "values": {"filled_shells": {"Ba 5p": {"electrons_per_atom": 5.9, "centre_eV": -10.5, "lower_mark_eV": -10.7, "upper_mark_eV": -9.7}, "Pb 6s": {"electrons_per_atom": 0.9, "centre_eV": -6.72, "lower_mark_eV": -9.3, "upper_mark_eV": -4.0}, "Pb 6p": {"electrons_per_atom": 0.9, "centre_eV": -3.05, "lower_mark_eV": -5.7, "upper_mark_eV": -1.6}, "O 2p": {"electrons_per_atom": 5.2, "centre_eV": -1.32, "lower_mark_eV": -3.7, "upper_mark_eV": -0.3}}, "shares_within_0.3_eV_of_the_valence_band_top_percent": {"O 2p": 92, "Ba 5d": 1, "Sr 4d": 1, "the rest": 5}, "shares_within_0.3_eV_of_the_conduction_band_bottom_percent": {"O 2p": 44, "Pb 6s": 25, "Ba 5d": 3, "Sr 4d": 2, "Pb 6p": 1, "the rest": 25}, "shares_of_the_highest_filled_state_percent": {"O 2p": 91, "Ba 5d": 1, "Sr 4d": 1, "the rest": 7}, "shares_of_the_lowest_empty_state_percent": {"O 2p": 42, "Pb 6s": 23, "Ba 5d": 3, "Sr 4d": 2, "the rest": 29}}, "structure": {"cell": {"a": 6.059, "b": 12.954, "c": 6.065}, "sites": [["Ba", "4c", 0, 0.1032, 0.25], ["Sr", "4c", 0, 0.3922, 0.25], ["Pb", "4c", 0, 0.747, 0.25], ["O", "4c", 0, 0.5798, 0.25], ["O", "4c", 0, 0.9118, 0.25], ["O", "8d", 0.25, 0.25, 0]], "relaxed_in": "r²SCAN", "starting_structure": "a calculated one from the Alexandria database"}, "ground_state": {"method": "r²SCAN", "program": "our DFT code", "energy_above_hull_meV_per_atom": 54, "magnetic_order": "none"}, "notes_on_the_results": {"notes": ["The highest energy at which Ba 5p holds most of the states is −10.23 eV, and the next band begins 2.00 eV above that."]}, "run_times": {"this_property": ["Our DFT code, r²SCAN single point with density of states, 2 runs (14 atoms, 100 k-points, 900-point k-mesh for the density of states): 27 to 40 s each on 16 vCPUs (Intel Xeon).", "Of these, the runs added for the analysis of the shells (methods run: r²SCAN) used 11 vCPU-minutes.", "Of these, the runs added for the analysis of the band edges (methods run: r²SCAN) used 7.2 vCPU-minutes.", "A calculation may also rest on runs that weren't added for it."]}}